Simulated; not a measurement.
{"step": "CH2CNCCH* → CHCN* + CH2C*", "face": "CoSi₂(110)", "about": "Part of a network of reactions for the thermal atomic layer deposition of CoSi2 on itself. The slab was cut from the crystal at rev-vdW-DF2's lattice (a = 5.349 Å), and is 7.6 Å thick, with its lowest 60% of atoms held and Co and Si outermost. In rev-vdW-DF2 its surface energy is 16% above that of the lowest face that was tried, (111), at chemical potentials midway between those of the film's equilibria with its two neighbouring solids. In rev-vdW-DF2's tests of this slab with Cl, CO and an adatom, a finer k-mesh than the energies' moved an energy of adsorption by up to 0.03 eV (1.8%), a wider cell (where the site was the same) by 0.02 eV (1.3%), and more held layers by 0.03 eV (1.8%), where the percentages are of those energies' mean size.", "method": "Plane-wave PAW DFT in our DFT code. rev-vdW-DF2 made the structures and vibrations, from starts that learned potentials proposed, and r²SCAN+rVV10, optB88-vdW and RPBE are single points on those structures. optB88-vdW is close kin to rev-vdW-DF2, so their agreement shows little, and RPBE has no dispersion, so it binds large fragments too weakly. A star marks what is adsorbed. Each fragment is alone in its cell on a clean face, where a film that grows is crowded and rough. Energies are electronic, with no zero-point energy unless they say so. The slab is Co30Si60, with its lowest 54 atoms held, in a cell of 1.21 nm² by 22.5 Å, with a dipole correction. Its k-mesh is 2×2 shifted for structures and 3×3 shifted for energies, which are extrapolated from a Gaussian smearing of 0.2 eV. Each energy had a search for lower electronic states. rev-vdW-DF2's also tested for a magnet, and the other methods have spin only where it found one. Wavenumbers are with the slab held still, so by the reduced mass the stretch of a bond to one of its atoms is too low, by up to about half where that atom is much the lighter. Reactants and products are each at their lowest found, and apart, from runs that aren't among those timed here. Free molecules and solids were relaxed in rev-vdW-DF2 too, in cells and meshes of their own, and each method has one cutoff for them and the slab. Atoms count as bonded within 1.22 times the sum of their covalent radii plus 0.1 Å, and hollows of different stacking aren't told apart.", "search": "The learned potential PET-MAD began 18 scans and 40 guesses with the bonds half made, and refined the lowest, which it also tried at 24 other places. Another learned potential climbed from 32 copies of the lowest tops. A second search began from a low pose of CH2CNCCH* that DFT had relaxed, and DFT also tried pulling that apart. DFT tried 4 of the lowest paths, and a lower one may exist. Moves between sites and conformers are taken to be faster than the step. One calculator jumped between all these structures, which is the likely cause of any warning on its trajectory's energy.", "known_errors": ["Against 15 barriers of small molecules on Ru, Rh, Ir and NiAl, derived from measurements (three are those of functionals that match molecular beams, one of them RPBE), the mean absolute error was 0.41 eV (46% of the mean size) in rev-vdW-DF2, 0.50 (55%) in r²SCAN+rVV10, 0.35 (39%) in optB88-vdW and 0.16 (18%) in RPBE. On average rev-vdW-DF2 put the 7 from the gas 0.56 eV (77%) too low, the 5 splittings on the surface 0.29 eV (31%) too low and the 3 recombinations 0.28 eV (22%) too high. In rev-vdW-DF2, 29 differences between them of over 0.2 eV (0.87 on average) were 58% off, and 86% had the right sign. So rev-vdW-DF2 missed our pass mark (0.2 eV and 25%, with differences under 50% off and 85% right in sign). RPBE met it. Trends between faces are barely tested. No measured case had a halogen, a precursor or a large ligand, or was on Mo or a silicide.", "A random 162 steps were searched again on PET-MAD alone, about three times as hard and from another seed. In rev-vdW-DF2 its top was over 0.1 eV lower (about 14% of a typical barrier) in 24, and that much higher in 11. Only 10 of the lower ones were converged saddles that lead to the products, and those were at most 0.5 eV lower.", "As a test of the program alone, VASP made r²SCAN+rVV10 single points on the same structures for 1099 steps of smaller fragments without spin. Its barriers differed from our DFT code's by a mean 0.004 eV (0.6% of their mean size), and by at most 0.03."], "outcome": "The top is a saddle that was converged on DFT's forces, with a negative curvature along its mode. DFT relaxations from its two sides gave the structures before and after it. Those could stop at 0.05 eV/Å, so either may be a shelf and no true minimum.", "top_above_the_reactants_eV": {"rev-vdW-DF2": 1.58, "r²SCAN+rVV10": 1.62, "optB88-vdW": 1.48, "RPBE": 1.25, "range": "0.37 eV, 25% of their mean size (0.14 eV without RPBE)"}, "top_above_the_free_molecule_eV": {"rev-vdW-DF2": -2.55, "r²SCAN+rVV10": -3.04, "optB88-vdW": -2.47, "RPBE": -1.35, "range": "1.69 eV, 72% of their mean size (0.57 eV without RPBE)", "signs": "agree"}, "reaction_energy_eV": {"rev-vdW-DF2": 0.34, "r²SCAN+rVV10": 0.32, "optB88-vdW": 0.16, "RPBE": 0.11, "range": "0.23 eV, 99% of their mean size (0.18 eV without RPBE)", "signs": "agree"}, "rates": {"about": "By transition-state theory, at kT/h over the highest in free energy of the top and the two sides, with no tunnelling, diffusion or count of equivalent paths. Where two fragments meet, a constant is per site, and is to be multiplied by both coverages. The adsorbate's atoms vibrate harmonically on a rigid slab, with imaginary modes and those under 50 cm⁻¹ raised to that, which understates the entropy of what is loosely bound.", "°C": [200, 300, 400], "forward": {"rev-vdW-DF2_zero_point_change_to_the_top_eV": -0.1, "rev-vdW-DF2_prefactor_over_the_top_at_300_°C_per_s": "4.5e+13", "log10_rate_constant_per_s": {"rev-vdW-DF2": [-2.3, 0.6, 2.6], "r²SCAN+rVV10": [-2.7, 0.3, 2.3], "optB88-vdW": [-1.2, 1.5, 3.4], "RPBE": [1.3, 3.5, 5.1], "range": [4.0, 3.2, 2.8], "range_without_RPBE": [1.5, 1.2, 1.1]}}, "backward": {"rev-vdW-DF2_zero_point_change_to_the_top_eV": -0.04, "rev-vdW-DF2_prefactor_over_the_top_at_300_°C_per_s": "8.6e+12", "log10_rate_constant_per_s": {"rev-vdW-DF2": [0.1, 2.4, 4.0], "r²SCAN+rVV10": [-0.5, 1.8, 3.5], "optB88-vdW": [-0.8, 1.6, 3.3], "RPBE": [1.2, 3.3, 4.8], "range": [2.0, 1.7, 1.5], "range_without_RPBE": [0.9, 0.8, 0.7]}}, "from_the_gas": {"about": "Of an ideal gas that is trapped at every collision, and then either leaves or takes this step, on 15 sites a nm².", "collisions_per_site_and_s_at_10_Pa": [10000.0, 9100.0, 8400.0], "log10_chance_per_collision": {"rev-vdW-DF2": [0.0, 0.0, 0.0], "r²SCAN+rVV10": [0.0, 0.0, 0.0], "optB88-vdW": [0.0, 0.0, 0.0], "RPBE": [0.0, 0.0, 0.0], "range": [0.0, 0.0, 0.0], "range_without_RPBE": [0.0, 0.0, 0.0]}}}, "in_rev-vdW-DF2": {"apart": {"CH2CNCCH*": "C to 1 Co and 1 Si (×2); C to 1 Si; N to 1 Si; C to 1 Co", "CHCN*": "C to 1 Co and 1 Si; N to 1 Co and 1 Si", "CH2C*": "C to 1 Co and 2 Si; C to 1 Co"}, "along_the_path": {"before": {"eV_against_the_top_on_the_structures_mesh": -1.08, "parting_N4–C5_Å": 1.41, "bonded": "C to 1 Co and 1 Si (×2); N to 1 Si; C to 1 Si; C to 1 Co"}, "top": {"eV_against_the_top_on_the_structures_mesh": 0.0, "parting_N4–C5_Å": 2.24, "bonded": "C to 1 Co and 1 Si (×3); N to 1 Si; C to 1 Co"}, "after": {"eV_against_the_top_on_the_structures_mesh": -1.22, "parting_N4–C5_Å": 3.1, "bonded": "C to 1 Co and 1 Si (×2); N to 2 Si; C to 1 Co and 2 Si; C to 1 Co"}}, "at_the_top": {"bonds_to_the_slab_Å": {"C1–Si(s)": [1.88], "C1–Co(s)": [2.1], "C3–Co(s)": [1.97], "C3–Si(s)": [2.27], "N4–Si(s)": [1.85], "C5–Si(s)": [1.79], "C5–Co(s)": [1.94], "C6–Co(s)": [2.15]}, "own_bonds_Å": {"C1–H2": 1.09, "C1–C3": 1.38, "C3–N4": 1.26, "C5–C6": 1.37, "C6–H7": 1.1, "C6–H8": 1.1}, "bader_charge_e": -2.36, "bader_charges_e": {"C1": -0.72, "H2": 0.09, "C3": 0.42, "N4": -1.37, "C5": -0.85, "C6": -0.07, "H7": 0.07, "H8": 0.06}, "work_function_eV": {"clean": 5.09, "with_it": 4.68}, "d_band_centre_of_the_bonded_atoms_when_clean_eV": -1.17, "largest_move_of_a_slab_atom_Å": 0.33, "wavenumbers_cm-1": "146i 126 200 231 264 319 345 376 456 496 542 574 621 703 851 923 974 1087 1337 1444 1705 2988 3041 3053", "structure_Å": "C1 0.00 0.00 1.54; H2 -0.35 -0.53 2.43; C3 -0.17 1.36 1.40; N4 0.12 2.58 1.51; C5 2.31 3.06 1.37; C6 3.18 2.51 2.28; H7 3.90 3.14 2.81; H8 2.92 1.58 2.79; Co(s) -1.39 0.57 0.08; Si(s) 0.54 -0.96 0.02; Si(s) -0.85 3.00 -0.01; Co(s) 3.67 2.35 0.19; Si(s) 1.90 3.95 -0.14"}}, "notes": ["No barrier was sought between the gas and its adsorbed state."], "run_times": ["a search for a fragment's poses with the learned potential PET-MAD (98 atoms): 996 s on 16 vCPUs (AMD EPYC).", "a search for a step's saddles with the learned potential PET-MAD, 2 runs (98 atoms): 824 to 998 s each on 16 vCPUs (AMD EPYC, Intel Xeon).", "rev-vdW-DF2 search for a saddle and its ends in our DFT code, with the learned potential PET-MAD choosing the steps, 4 runs (98 atoms): 440 to 1,377 s each on 16 vCPUs (AMD EPYC, Intel Xeon).", "rev-vdW-DF2 relaxation of a slab in our DFT code (90 atoms): 25 s on 16 vCPUs (AMD EPYC).", "rev-vdW-DF2 single point on a slab in our DFT code, with a search for lower electronic states, 3 runs (90 to 98 atoms): 28 to 314 s each on 16 vCPUs (AMD EPYC).", "r²SCAN+rVV10 single point on a slab in our DFT code, with a search for lower electronic states, 2 runs (90 to 98 atoms): 155 to 234 s each on 16 vCPUs (AMD EPYC, Intel Xeon).", "optB88-vdW single point on a slab in our DFT code, with a search for lower electronic states, 2 runs (90 to 98 atoms): 46 to 68 s each on 16 vCPUs (AMD EPYC, Intel Xeon).", "RPBE single point on a slab in our DFT code, with a search for lower electronic states, 2 runs (90 to 98 atoms): 38 to 50 s each on 16 vCPUs (AMD EPYC, Intel Xeon).", "searches for saddles and their ends with a learned potential, and not DFT (98 atoms): 22 s on one shared H100.", "rev-vdW-DF2 force constants of an adsorbate by finite differences in our DFT code, 2 runs (98 atoms): 529 to 654 s each on 16 vCPUs (AMD EPYC, Intel Xeon)."]}